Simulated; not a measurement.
{"formula": "Ag4BrF3", "space_group": "Cmmm", "property": "relaxed structure and formation energy", "method": {"name": "r²SCAN", "program": "dft", "known_error": "On oxides and halides in our tests, it missed measured formation enthalpies by 0.07 eV per atom and volumes by 1% on average. Its competing phases and elements may have used any of our builds. Put on one zero, their energies agreed within 0.13 meV per atom in nine of ten, but about one magnetic run in fifty ended in another state."}, "notes": ["A learned potential took the relaxation's first steps, and DFT finished it. No distortion of lower symmetry was looked for, except any that an order of spins or orbitals brings, so the crystal may be unstable against one.", "The hull is built from a list of measured and predicted phases of these elements, in the same method. Most of those were relaxed by a learned potential and then loosely by DFT, which in a few left the potential's cell as it was.", "In our tests the cohesive energies of 22 transition metals missed by 0.4 eV per atom on average, and a compound carries its elements' errors in proportion.", "A label such as Ag1 counts that element's sites, in the structure's order.", "The formation energy is relative to fcc Ag, solid Br₂ and F₂ molecules.", "Our list of phases has no other structure of this formula, so none was compared.", "r²SCAN puts Cu's and Ag's filled d levels too high, so such a compound's gap is typically 1 to 2 eV too narrow, and can close."], "caution": "Some of these results are doubtful; see the notes after them.", "values": {"formation_energy_eV_per_atom": -0.949, "energy_above_hull_meV_per_atom": 36, "cohesive_energy_eV_per_atom": 2.88, "band_gap_eV": 0.0, "states_at_fermi_level_per_eV_per_atom": 0.017, "unenhanced_sommerfeld_coefficient_mJ_per_K2_per_mol_of_atoms": 0.04, "density_g_per_cm3": 7.01, "volume_Å3_per_atom": 16.83, "magnetic_order": "none", "dimensions_of_bonding": 3, "is_polar": false, "nearest_neighbours_Å": {"Ag–F": 2.36, "Ag–Br": 2.67}, "neighbours": {"Ag1": "4 F (2 at 2.45 and 2 at 2.53 Å), 2 Br at 2.75 Å and 1 Ag at 2.98 Å [AgF₄Br₂ octahedron, uneven bonds, angles 82 to 105°]", "Ag2": "5 F (1 at 2.36 and 4 at 2.60 Å) and 1 Br at 2.67 Å [AgF₅Br octahedron, uneven bonds, angles 83 to 97°]", "Br": "6 Ag (2 at 2.67 and 4 at 2.75 Å)", "F1": "6 Ag (2 at 2.36 and 4 at 2.45 Å)", "F2": "6 Ag (2 at 2.53 and 4 at 2.60 Å)"}, "lowest_mixture_of_other_formulas": [{"formula": "Ag5Br2F3", "space_group": "C2/m", "share_of_atoms": 0.625, "formation_energy_eV_per_atom": -0.882, "structure_is_from": "Alexandria"}, {"formula": "AgF", "space_group": "P6_3/mmc", "share_of_atoms": 0.375, "formation_energy_eV_per_atom": -1.159, "structure_is_from": "our own calculations"}], "energy_above_that_mixture_meV_per_atom": 36}, "structure": {"cell": {"a": 6.872, "b": 10.062, "c": 3.894}, "sites": [["Ag", "4g", 0.2169, 0, 0], ["Ag", "4j", 0, 0.2348, 0.5], ["Br", "2c", 0.5, 0, 0.5], ["F", "2d", 0, 0, 0.5], ["F", "4e", 0.25, 0.25, 0]], "relaxed_in": "r²SCAN", "before_relaxation": {"source": "a calculated one from the Alexandria database", "space_group": "Cmmm", "cell": {"a": 7.115, "b": 10.282, "c": 3.896}, "sites": [["Ag", "4g", 0.2218, 0, 0], ["Ag", "4j", 0, 0.2369, 0.5], ["Br", "2c", 0.5, 0, 0.5], ["F", "2d", 0, 0, 0.5], ["F", "4e", 0.25, 0.25, 0]]}}, "notes_on_the_results": {"notes": ["The states at the Fermi level are averaged over about 0.1 eV. The mesh of k-points doesn't resolve so few, so they and the Sommerfeld coefficient are only rough.", "Through its 2 Br and 4 F, Ag1 shares edges with 12 Ag, and corners with 6 Ag (Ag–F/Br–Ag 180°). Through its 1 Br and 5 F, Ag2 shares edges with 12 Ag, and corners with 6 Ag (Ag–F/Br–Ag 180°).", "The AgF in the mixture lies 20 meV per atom below a measured form, which is in space group Fm-3m (COD 9008598).", "The relaxed crystal is itself among the listed phases, one from Alexandria.", "No lower state came from starting with parallel or opposed spins.", "Any gap is under 0.05 eV, as the valence and conduction bands touch or nearly do. They are at most 0.01 eV apart."]}, "run_times": {"relaxation_and_ground_state": ["The learned potential PET-MAD, first guess at the structure, which DFT may not use (8 atoms): 9 s on 4 vCPUs (Intel Xeon).", "r²SCAN single point, 9 runs: from 8 s (8 atoms, 256 k-points, light settings) to 24 s (16 atoms, 72 k-points, spin-polarised, light settings) on 4 vCPUs (Intel Xeon), summing to 2.3 min.", "r²SCAN single point (16 atoms, 128 k-points, spin-polarised, light settings): 12 s on 16 vCPUs (Intel Xeon).", "r²SCAN relaxation, 2 runs (8 atoms): 10 s (288 k-points, 7 steps) and 19 s (672 k-points, 4 steps) on 16 vCPUs (Intel Xeon).", "r²SCAN single point with band energies, 2 runs (8 atoms, 336 k-points): 12 s (bands at 289 k-points) and 20 s (bands at 882 k-points) on 16 vCPUs (Intel Xeon).", "r²SCAN single point with band energies (8 atoms, 336 k-points, bands at 25 k-points): 12 s on 4 vCPUs (Intel Xeon).", "Together these used 30 vCPU-minutes."]}}